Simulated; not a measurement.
{"material": "amorphous Al₈₉Nb₁₁ oxide", "nominal_atomic_percent": {"Al": 34.1, "Nb": 4.21, "O": 61.69}, "how_its_cells_were_made": "The learned potential PET-MAD-S 1.6 cooled 6 melts of about 99 atoms (starting temperature 3100 to 3500 K) at 68 to 76 K/ps, with its pressure corrected to DFT's, to 45% of their starting temperature, and then to 300 K in a few ps. VASP, in r²SCAN+rVV10 without spin, then relaxed each glass's atoms and volume at 0 K. Springs kept the hot anions from pairing. So fast a quench leaves more disorder than a real glass has, and the composition may really crystallise or unmix.", "cell": "Number 3 of 6. One cell's values scatter about the glass's.", "atoms_in_the_cell": {"Al": 34, "Nb": 4, "O": 61}, "structure": {"method": "A learned potential's quench, last relaxed in r²SCAN+rVV10 by our DFT code.", "cubic_cell_side_angstrom": 10.272, "positions_angstrom": {"Al": [[5.72, 5.98, 7.65], [8.28, 7.3, 3.78], [3.67, 0.12, 7.79], [5.34, 2.99, 4.23], [8.85, 0.12, 2.52], [3.5, 8.22, 2.6], [0.66, 6.3, 5.48], [10.21, 2.4, 0.77], [0.55, 7.92, 2.8], [7.25, 8.99, 0.36], [2.59, 1.72, 5.45], [5.55, 3.42, 1.43], [8.06, 4.26, 5.1], [9.22, 4.98, 8.06], [5.58, 2.76, 9.03], [2.16, 9.68, 0.65], [3.6, 3.39, 7.22], [0.75, 3.8, 3.92], [1.35, 4.44, 9.31], [4.01, 0.99, 2.53], [7.42, 2.11, 6.58], [7.68, 1.27, 9.84], [8.26, 4.43, 2.32], [1.19, 0.62, 3.44], [6.31, 9.39, 7.64], [1.69, 5.67, 1.76], [3.99, 4.99, 9.71], [6.0, 6.45, 1.84], [0.25, 2.57, 6.93], [2.25, 8.96, 5.48], [2.95, 1.95, 9.9], [4.56, 7.99, 9.88], [0.3, 0.08, 8.85], [8.04, 6.83, 6.57]], "Nb": [[9.26, 10.02, 5.76], [10.07, 7.63, 9.81], [5.46, 9.6, 4.5], [3.65, 6.12, 4.63]], "O": [[7.71, 0.17, 1.23], [1.96, 7.33, 5.96], [4.09, 2.66, 5.64], [6.87, 8.51, 4.08], [10.13, 8.69, 8.21], [5.92, 7.93, 0.76], [5.81, 1.08, 4.17], [5.18, 4.19, 8.02], [0.01, 3.65, 8.29], [1.68, 4.94, 4.98], [10.19, 0.82, 7.17], [4.54, 2.6, 2.61], [4.64, 6.19, 6.18], [4.18, 3.23, 10.27], [0.04, 1.15, 2.14], [1.44, 2.83, 10.19], [8.75, 0.63, 4.23], [6.44, 2.34, 0.29], [0.07, 5.82, 9.23], [0.5, 9.35, 0.19], [5.09, 9.91, 6.42], [2.27, 6.85, 3.01], [9.69, 5.94, 6.65], [2.44, 5.41, 0.24], [7.63, 6.0, 5.04], [4.75, 6.91, 2.99], [0.96, 2.16, 4.6], [0.48, 6.93, 1.3], [6.65, 3.25, 5.46], [0.76, 9.64, 4.73], [9.24, 4.13, 3.81], [6.72, 3.71, 2.81], [1.98, 2.59, 6.89], [8.93, 3.08, 6.25], [9.03, 3.65, 0.99], [4.68, 9.64, 2.6], [1.76, 9.3, 2.46], [1.26, 4.12, 2.33], [7.54, 5.46, 7.8], [2.6, 0.11, 6.41], [4.12, 1.79, 8.33], [6.65, 7.68, 7.32], [7.55, 0.29, 6.55], [9.18, 8.68, 2.73], [8.81, 8.25, 5.75], [4.38, 4.61, 4.1], [4.65, 6.51, 8.99], [7.08, 2.17, 8.27], [8.34, 7.69, 10.19], [7.69, 6.21, 2.38], [2.89, 0.89, 3.88], [3.09, 0.88, 1.04], [9.49, 1.28, 9.75], [3.24, 8.27, 0.71], [4.68, 9.28, 8.73], [5.38, 5.13, 0.85], [3.67, 8.5, 4.52], [10.08, 6.83, 4.03], [7.13, 9.93, 9.14], [2.79, 4.52, 8.31], [2.17, 0.3, 9.09]]}}, "density": {"method": "The volume that VASP's r²SCAN+rVV10 gave after the learned potential's quench.", "known_error": "It was 4% from the measured density (root mean square) in 45 oxide glasses and dense films.", "g_per_cm3": 3.47}, "thermal_conductivity": {"method": "Calculated by the harmonic theory of Allen and Feldman, in r²SCAN+rVV10 without spin, by our plane-wave PAW DFT code. That relaxed the cell's atoms again at its volume, to 0.003 eV/Å, and found its force constants by perturbation theory, at 500 eV and Γ. They were interpolated to 4×4×4 wavevectors, with the long-ranged forces of the Born charges. A mode's diffusivity sums its couplings to the others by the heat flux, and we gave that sum's delta function a Gaussian's standard deviation of 1.5 meV, which is four spacings of the lower half of the modes. The modes have Bose–Einstein statistics, and the structure is frozen at every temperature. Anharmonicity, the long free paths of sound waves, any electrons' heat and a film's interfaces are left out.", "known_error": "It usually reads low, and it failed its check on films. For about 55 bulk oxide glasses at room temperature, it gave a median 0.8 of the measured value, and 0.65 to 1.1 for eight in ten. About a quarter of those were measured as diffusivities, which we multiplied by our own heat capacities. For 19 oxide and nitride films the median was 0.8 too, but that range was 0.5 to 1.6, and it predicted the changes between one laboratory's films no better than assuming none. In–Zn and In–Ga–Zn oxides read 0.45 to 0.75, and no oxide of Hf or Zr could be checked. Other temperatures are nearly unchecked, and the cold values can be much lower still, as Si₃N₄'s was at 100 K.", "at_300_k_w_per_m_k": 1.36, "along_x_y_and_z_at_300_k_w_per_m_k": [1.39, 1.36, 1.34], "by_temperature_w_per_m_k": {"100 K": 0.51, "150 K": 0.814, "200 K": 1.05, "250 K": 1.23, "300 K": 1.36, "400 K": 1.54, "500 K": 1.64, "600 K": 1.7}}, "dielectric_response": {"method": "Perturbation theory in r²SCAN+rVV10 by our DFT code, on a shifted 2×2×2 mesh, with the ions' part from the harmonic modes at Γ. One soft mode can dominate that part in a cell.", "known_error": "These weren't themselves checked against measurements. In 356 oxide cells both constants were a median 2% above those of a method in VASP, whose static constant erred by about 25% against measured oxides. That one was 1.6 to 1.8 times too high for five of nine films with much La or Zr, and only 0.4 to 0.6 of the four highest measured constants, those of Nb₂O₅, SrTa₂O₆, LaLuO₃ and a bismuth borate.", "electronic_dielectric_constant": 3.09, "static_dielectric_constant": 10.0, "mean_born_charges_e": {"Al": 2.87, "Nb": 4.78, "O": -1.91}}, "run_times": ["r²SCAN+rVV10 relaxation, perturbation theory with a field and Allen–Feldman sums in our DFT code (99 atoms): 400 s on 16 vCPUs (AMD EPYC)."]}